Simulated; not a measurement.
{"formula": "AgCu2MnS4", "space_group": "I-42m", "property": "electric field gradients and quadrupole couplings", "method": {"name": "r²SCAN", "program": "dft", "known_error": "In our tests on 74 crystals, none a known magnet or with a U, 83 quadrupole couplings lay typically 10% from the measured ones, but small ones can be far off, and in four salts with nearly degenerate d orbitals Fe's Mössbauer splittings were mostly 1.6 to 3 times too large."}, "notes": ["The gradients are for atoms at rest. Vzz is the tensor's principal value of largest size. A coupling is the size of eQVzz/h, for the isotope's tabulated quadrupole moment Q (Stone, IAEA, INDC(NDS)-0833, 2021).", "The gradients are those of the magnetic state, whose order, uneven filling of the orbitals or slight distortion can give a site a gradient or an asymmetry that the structure's symmetry forbids. Where it makes a site's atoms differ, the largest is given. An NQR line leaves out the hyperfine field of that order, which would split it.", "The remaining notes are on the crystal's structure and ground state.", "Without a U, r²SCAN can turn an insulating sulfide or selenide with moments into a metal, as r²SCAN did GaV₄S₈ in our tests, though most such metals had no gap in HSE06 either.", "r²SCAN can give a metal moments that are too large, or that the real one lacks, and can choose the wrong order."], "caution": "Some of these results are doubtful; see the notes after them.", "structure": {"cell": {"a": 5.406, "c": 10.382}, "sites": [["Ag", "2a", 0, 0, 0], ["Cu", "4d", 0, 0.5, 0.25], ["Mn", "2b", 0, 0, 0.5], ["S", "8i", 0.2276, 0.2276, 0.3658]], "relaxed_in": "r²SCAN", "starting_structure": "a calculated one from the Alexandria database"}, "values": {"sites": {"Ag": {"Vzz_1e21_V_per_m2": 3.27, "asymmetry": 0.0}, "Cu": {"Vzz_1e21_V_per_m2": -0.78, "asymmetry": 0.0, "Vzz_axis": "along c", "isotope": "63Cu", "quadrupole_coupling_size_MHz": 4.13, "highest_NQR_line_MHz": 2.06}, "Mn": {"Vzz_1e21_V_per_m2": -2.02, "asymmetry": 0.0, "isotope": "55Mn", "quadrupole_coupling_size_MHz": 16.1, "highest_NQR_line_MHz": 4.83}, "S": {"Vzz_1e21_V_per_m2": 1.47, "asymmetry": 0.3, "isotope": "33S", "quadrupole_coupling_size_MHz": 2.47, "highest_NQR_line_MHz": 1.25}}}, "ground_state": {"method": "r²SCAN", "program": "dft", "energy_above_hull_meV_per_atom": 66, "magnetic_order": "ferrimagnetic"}, "notes_on_the_results": {"notes": ["By Löwdin's projections, Cu's d orbitals hold 9.62 electrons, and dxy + dx²−y² − (dxz + dyz)/2 − dz² is −0.07, with z along the axis of Vzz. These counts move charge from anions to cations, so they compare only between sites with like neighbours, and to about 0.03 electron. A positive imbalance makes Vzz more positive, but uneven p orbitals, which aren't counted, often outweigh it.", "At Ag, Mn and S, a coarser mesh of k-points may change the gradient by up to a quarter, or by 0.04 × 10²¹ V/m² where it is small."]}, "run_times": {"this_property": ["r²SCAN single point with electric field gradients, 2 runs (8 atoms, spin-polarised): 41 s (1,200 k-points) and 2.5 min (15×15×15 k-mesh) on 16 vCPUs (AMD EPYC).", "r²SCAN single point (8 atoms, 600 k-points, spin-polarised): 76 s on 4 vCPUs (AMD EPYC).", "Together these used 56 vCPU-minutes."]}}